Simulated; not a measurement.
{"formula": "BaNpTiO6", "space_group": "P-31c", "property": "orbital make-up of the electronic states", "method": {"name": "r²SCAN+U (U = 1 eV on Np and 1.4 eV on Ti), with Löwdin's projections of the states", "program": "dft", "known_error": "We haven't tested it with a U on an f shell, and without a U another choice of orbitals often changes a share by 10 to 60% of itself, and typically moves a centre by 0.1 eV, or by 0.3 for an early metal's d and 0.7 for a metal's p."}, "notes": ["The DFT code projects the states on free atoms' orbitals, made orthogonal by Löwdin's method, and our own script averages over energy, so counts and shares are approximate.", "A shell's centre is the mean energy of the middle 80% of its filled states, over all its element's atoms, and its marks are the means around their 10% and 90% points. Its count includes its share of the bonds, so a formally empty shell has one too.", "What a shell has below the lowest energy that is counted, as in the 2s bands of N, O and F, is left out, so its count can be short.", "Energies are from the valence-band top, and states are counted down to −12 eV, or −17 for Ba 5p. A shell may have gaps between its marks, so its centre is a mean and needn't be a level. Weight in a distant band can pull a mark far out, and the centre too.", "The U lowers the filled states of the shell that it acts on and raises the empty ones, so these figures depend on its size.", "In reality the 5f states of Np are much changed by spin–orbit coupling and by correlation, which are left out, so their figures are only a rough guide.", "The shares of the highest filled and the lowest empty state are means over any states that are degenerate with them. Those within 0.3 eV can differ, since a flatter band nearby can outweigh that state.", "The rest of the states lies in shells that aren't named, such as most elements' outer s, or in no orbital, as between the atoms. Most metals' empty p shells aren't projected on, so their neighbours' counts and shares take in part of that weight.", "The empty d shell of Ba is projected on for the shares, and not for the counts.", "The d shells of Ba and Np are wide enough to take in part of the neighbours' states, so their weight in the filled states can be too high.", "These states are calculated without spin–orbit coupling, which would split Ba 5p.", "The remaining notes are on the crystal's structure and ground state.", "The ground state's moments on neptunium are the spins alone, without the orbital moments that spin–orbit coupling brings. The real moments on neptunium, and their order, may be quite different, or they may vanish.", "With spin–orbit coupling a gap in r²SCAN+U is usually too narrow, so it needn't be nearer the real one than the gap without.", "r²SCAN+U can choose the wrong magnetic order, or give one to a crystal that really has none."], "caution": "The crystal's structure or ground state is in some doubt; see the notes after the results.", "structure": {"cell": {"a": 5.439, "c": 11.34}, "sites": [["Ba", "2b", 0, 0, 0], ["Np", "2c", "1/3", "2/3", 0.25], ["Ti", "2d", "2/3", "1/3", 0.25], ["O", "12i", 0.0118, 0.3874, 0.6538]], "relaxed_in": "r²SCAN+U (U = 1 eV on Np and 1.4 eV on Ti)", "starting_structure": "a calculated one from the Alexandria database"}, "values": {"filled_shells": {"Ba 5p": {"electrons_per_atom": 5.9, "centre_eV": -10.5, "lower_mark_eV": -10.6, "upper_mark_eV": -9.7}, "Np 6d": {"electrons_per_atom": 1.6, "centre_eV": -3.55, "lower_mark_eV": -4.1, "upper_mark_eV": -2.0}, "Np 5f": {"electrons_per_atom": 3.5, "centre_eV": -1.58, "lower_mark_eV": -3.2, "upper_mark_eV": -0.2}, "Ti 3d": {"electrons_per_atom": 1.9, "centre_eV": -3.13, "lower_mark_eV": -4.0, "upper_mark_eV": -1.6}, "O 2p": {"electrons_per_atom": 4.7, "centre_eV": -2.38, "lower_mark_eV": -3.9, "upper_mark_eV": -0.8}}, "shares_within_0.3_eV_of_the_valence_band_top_percent": {"Np 5f": 70, "O 2p": 27, "Ba 5d": 1, "the rest": 2}, "shares_within_0.3_eV_of_the_conduction_band_bottom_percent": {"Np 5f": 76, "Ti 3d": 11, "O 2p": 10, "Ba 5d": 1, "Np 6d": 1, "the rest": 2}, "shares_of_the_highest_filled_state_percent": {"O 2p": 54, "Np 5f": 43, "the rest": 3}, "shares_of_the_lowest_empty_state_percent": {"Np 5f": 62, "Ti 3d": 25, "O 2p": 9, "Np 6d": 2, "Ba 5d": 1, "the rest": 2}, "other_spins_edge_below_the_valence_band_top_eV": 0.31, "other_spins_edge_above_the_conduction_band_bottom_eV": 0.23, "top_and_bottom_have_opposite_spins": false}, "ground_state": {"method": "r²SCAN+U", "program": "dft", "energy_above_hull_meV_per_atom": 49, "magnetic_order": "ferromagnetic", "kind_of_order_is_decided_in_this_method": false}, "notes_on_the_results": {"notes": ["The highest energy at which Ba 5p holds most of the states is −10.33 eV, and the next band begins 6.05 eV above that.", "The remaining notes are on the crystal's structure and ground state.", "The magnetic order is undecided, since the lowest states are too close to rank with confidence.", "The gap depends on the order: in r²SCAN+U and on the same k-points, another state, with opposed spins and no net moment, has a gap that is 0.13 eV wider.", "The electrons with a U may settle in several states, and this is the lowest that a search found in this cell."]}, "run_times": {"this_property": ["r²SCAN+U single point with density of states, 2 runs (18 atoms, 108 k-points, 720-point k-mesh for the density of states, spin-polarised): 60 to 61 s each on 16 vCPUs (Intel Xeon).", "Of these, the runs added for the analysis of the shells (methods run: r²SCAN+U) used 16 vCPU-minutes.", "Of these, the runs added for the analysis of the band edges (methods run: r²SCAN+U) used 16 vCPU-minutes.", "A calculation may also rest on runs that weren't added for it."]}}